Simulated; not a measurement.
{"title": "On bare bixbyite In₂O₃(111), HfCl₄ converts the oxide: one In atom leaves with Cl ligands, and the rest of the reagent stays", "sort": "conversion", "process": "A model of a step in thermal atomic layer etching. Materials and reagents are varied systematically, so this pair needn't be a known or workable etch.", "surface": "bare bixbyite In₂O₃(111). The reacting atom is one of the top In atoms, chosen for its low coordination. It starts with 5 O as neighbours.", "notation": "Each energy is that of its equation's right side less the left, so it's negative where energy is released. What isn't in square brackets is a gas.", "series": [{"series": "On oxides, HfCl₄ converts the oxide: a metal atom leaves with Cl ligands, and the rest of the reagent stays", "what_changes": "the surface", "here": "bare bixbyite In₂O₃(111)"}, {"series": "On the (111) face of a bixbyite oxide, HfCl₄ converts the oxide: a metal atom leaves with Cl ligands, and the rest of the reagent stays", "what_changes": "the compound", "here": "In₂O₃"}, {"series": "On bare bixbyite In₂O₃(111), a reagent converts the oxide: one In atom leaves with Cl ligands, and the rest of the reagent stays", "what_changes": "the reagent", "here": "HfCl₄"}, {"series": "On bare bixbyite In₂O₃(111), MCl₄ converts the oxide: one In atom leaves with Cl ligands, and the rest of the reagent stays", "what_changes": "the central atom M", "here": "Hf"}], "method": {"slab": "The slab was cut from the bulk crystal, with 3 trilayers, of which the lowest is held. Its back is bare and relaxed. For this record DFT relaxed all but the 40 held atoms of the slab's 120 (In₄₈O₇₂), in a periodic cell of 14.32 by 14.32 Å at 120° (1.78 nm²) that is 27.5 Å high.", "dft": "Plane-wave PAW DFT in our DFT code, with a cutoff of 570 eV (around which the plane waves fade out), the Γ point alone, Gaussian smearing of 0.02 eV and a dipole correction. Each gas is one molecule in a box, at the same cutoff. Structures were converged on r²SCAN+rVV10's own forces, to 0.03 eV/Å unless a doubt says otherwise, by our optimiser, in which a learned potential only chooses the next point. Each energy is then a single point with a search for lower electronic states, magnetic ones included. The values in HSE06-D3(BJ), rev-vdW-DF2, RPBE and ωB97M-V are such single points on r²SCAN+rVV10's structures, and not those methods' own minima or saddles. RPBE has no dispersion term, so can put a state that dispersion binds, as it does a large adsorbed molecule, far too high. The values on a finer k-mesh are single points on the same structures.", "search": "Each changed surface was searched with the potential PET-MAD-S 1.6, learned from r²SCAN without spin, with D3(BJ) added, in 432 relaxations from random starts, short hot dynamics, ligands placed anew and hops of anions. Only forms in which every ligand is whole and bonded to some metal atom or the new centre, and no other metal atom has moved by over 1.6 Å, were counted. Those counts include a deeper search, from new starts and with more moves of anions, for the surface with 1 Hf in place of its In atom, and 1 Cl adsorbed. Molecules' shapes and spins were searched with the learned potential OrbMol-v2. DFT relaxed the lowest one or few of each, and its own lowest is given. A lower form may exist."}, "known_errors": ["This sort of step hasn't been checked against measurements on surfaces.", "A search with twice the effort and another seed led DFT to a form of one of the changed surfaces over 0.1 eV lower in 11 of 46 repeated cases (by up to 1.33 eV). Those repeats were made without any deeper search. On halides, slabs with 1.5 to 2.1 times the atoms changed 12 cases' energies by 0.076 eV on average (2.1% of their mean size), and by at most 0.22. VASP, on the same structures and where it found the same total moments, changed 26 cases' energies by 0.035 eV on average (1.3% of their mean size), and by at most 0.18. A finer k-mesh changed 24 cases' energies by 0.007 eV on average (0.2% of their mean size), and by at most 0.08.", "With two or more ligands on the atom, one search alone can miss a far lower form. ", "Molecules and crystals passed our check of the changes between like cases, against measured or tabulated enthalpies, which include the vibrations that these energies lack. r²SCAN+rVV10's mean errors, with their shares of the enthalpies' mean size, were 0.17 eV (5%) for 19 sublimations of halides, 0.10 eV (9%) for 13 gaseous dimers and adducts, 0.31 eV (33%) for 9 gas reactions that each exchange two to four F for Cl (half of it from InF₃ alone) and 0.33 eV (35%) for 4 reactions that form gaseous acetylacetonates. In the first two groups its values mostly lie above the enthalpies. On r²SCAN+rVV10's structures the four shares were 4, 8, 50 and 52% in HSE06-D3(BJ); 11, 10, 39 and 46% in rev-vdW-DF2; 43, 42, 41 and 53% in RPBE; 4, 5, 35 and 24% in ωB97M-V.", "Energies are electronic ones, extrapolated to no smearing, with no zero-point, thermal or entropy terms and no spin–orbit coupling. They hold for this slab and coverage, and the slab's size wasn't varied for this case.", "These are differences between minima. No barrier was calculated, nor any decomposition of the ligands, and each gas is the one written molecule, though some would condense or form larger ones.", "A conversion counts from the free reagent and the bare surface, so it includes the binding of all that stays. The merely adsorbed reagent may lie far lower, so a negative value doesn't show that the oxide is etched."], "values": [{"quantity": "energy of the conversion", "definition": "[the starting surface] + HfCl₄ → [the surface with 1 Hf in place of its In atom, and 1 Cl adsorbed] + InCl₃", "eV": {"r²SCAN+rVV10": -2.11, "HSE06-D3(BJ)": -2.31, "rev-vdW-DF2": -1.97, "RPBE": -1.69, "ωB97M-V": -2.41, "r²SCAN+rVV10 on a finer k-mesh": -2.09}, "agreement": "The 4 methods with dispersion agree on the sign, and span 0.44 eV, or 21% of r²SCAN+rVV10's value. RPBE, without dispersion, has the same sign as r²SCAN+rVV10."}], "states": {"about": "All of these are r²SCAN+rVV10's, unless a key names another method. An atom's number is its place in the cell, and a bonded neighbour is any atom within about 1.3 times the sum of the covalent radii. A slab's gap and edges are those of the whole thin slab at its k-points, surface states and underside included, so they aren't the material's own. Where a molecule has no bound empty level, its LUMO is a state of its box. The dipole is the whole cell's, and is positive where its positive end is on top. Numbers differ from state to state. Positions are those of the reacting atom, its ligands and their bonded neighbours, or of the atoms around a vacancy, with the vacuum along +z.", "each": [{"state": "the starting surface", "formula": "In₄₈O₇₂", "bonded_neighbours_Å": {"In107": "O116 2.10, O78 2.13, O109 2.13, O110 2.15, O89 2.30"}, "bonds_that_tie_it_to_the_surface_Å": {"In107": [2.1, 2.13, 2.13, 2.15, 2.3]}, "bader_charges_e": {"In107": 1.91}, "gap_eV": {"r²SCAN+rVV10": 1.42, "HSE06-D3(BJ)": 2.39}, "band_edges_from_the_vacuum_eV": {"r²SCAN+rVV10": {"highest_filled": -6.51, "lowest_empty": -5.09}, "HSE06-D3(BJ)": {"highest_filled": -7.19, "lowest_empty": -4.8}}, "dipole_e_Å": 0.0, "positions_Å": "O78 5.51 3.12 10.99; O89 3.23 4.23 12.35; In107 5.17 3.21 13.09; O109 6.97 2.15 13.48; O110 5.53 5.29 13.48; O116 3.66 1.83 13.58"}, {"state": "HfCl₄", "formula": "HfCl₄", "bonded_neighbours_Å": {"Hf1": "Cl5 2.30, Cl4 2.30, Cl2 2.30, Cl3 2.30"}, "bader_charges_e": {"Hf1": 2.39, "Cl5": -0.6}}, {"state": "the surface with 1 Hf in place of its In atom, and 1 Cl adsorbed", "formula": "HfIn₄₇O₇₂Cl", "other_starts_relaxed_by_dft_lie_higher_by_eV": [0.12, 0.18, 0.29], "bonded_neighbours_Å": {"Hf120": "O115 1.99, O78 2.00, O109 2.04, O108 2.05, O89 2.22"}, "bonds_that_tie_it_to_the_surface_Å": {"Hf120": [1.99, 2.0, 2.04, 2.05, 2.22]}, "ligands'_bonds_to_metal_atoms_Å": ["Cl: Cl121–In102 2.61, Cl121–In105 2.72"], "bader_charges_e": {"Hf120": 2.64, "Cl121": -0.67}, "gap_eV": {"r²SCAN+rVV10": 1.41, "HSE06-D3(BJ)": 2.39}, "band_edges_from_the_vacuum_eV": {"r²SCAN+rVV10": {"highest_filled": -6.67, "lowest_empty": -5.26}, "HSE06-D3(BJ)": {"highest_filled": -7.37, "lowest_empty": -4.98}}, "dipole_e_Å": -0.24, "positions_Å": "O78 5.59 3.05 11.04; O89 3.34 4.10 12.18; In102 3.53 6.14 12.95; In105 1.81 2.84 13.12; O108 6.93 2.19 13.44; O109 5.53 5.16 13.42; O115 3.81 1.88 13.55; Hf120 5.20 3.20 13.00; Cl121 2.19 4.92 14.82"}, {"state": "InCl₃", "formula": "InCl₃", "bonded_neighbours_Å": {"In1": "Cl2 2.30, Cl3 2.30, Cl4 2.30"}, "bader_charges_e": {"In1": 1.62, "Cl2": -0.54, "Cl3": -0.54, "Cl4": -0.54}, "homo_lumo_gap_eV": {"r²SCAN+rVV10": 4.79, "HSE06-D3(BJ)": 5.73}, "positions_Å": "In1 7.91 8.01 7.95; Cl2 7.73 6.33 9.51; Cl3 6.33 9.67 7.86; Cl4 9.68 8.03 6.49"}]}, "run_times": ["r²SCAN+rVV10 relaxation in our DFT code, with the learned potential PET-MAD choosing the steps, 5 runs (120 to 121 atoms): 43 to 79 s each on 16 vCPUs (AMD EPYC).", "r²SCAN+rVV10 single point in our DFT code, with a search for lower electronic states, 7 runs (120 to 121 atoms): 70 to 672 s each on 16 vCPUs (AMD EPYC, Intel Xeon).", "search for low forms with the learned potential PET-MAD and D3(BJ), 3 runs (121 to 122 atoms): 1,159 to 2,724 s each on 16 vCPUs (AMD EPYC, Intel Xeon).", "search for low forms with the learned potential PET-MAD and D3(BJ), 2 runs (120 to 122 atoms): 1,525 to 2,192 s each on 32 vCPUs (AMD EPYC).", "rev-vdW-DF2 single point in our DFT code, with a search for lower electronic states, 2 runs (120 to 121 atoms): 56 to 82 s each on 16 vCPUs (AMD EPYC, Intel Xeon).", "RPBE single point in our DFT code, with a search for lower electronic states, 2 runs (120 to 121 atoms): 35 to 79 s each on 16 vCPUs (AMD EPYC).", "HSE06-D3(BJ) single point in our DFT code, with a search for lower electronic states (120 atoms): 15 s on one H100.", "ωB97M-V single point in our DFT code, with a search for lower electronic states, 2 runs (120 to 121 atoms): 31 to 34 s each on one H200.", "search for a molecule's low forms with the learned potential OrbMol-v2, 2 runs (4 to 5 atoms): 9 to 12 s each on 8 vCPUs (AMD EPYC, Intel Xeon).", "r²SCAN+rVV10 relaxation of a molecule in our DFT code, with the learned potential OrbMol-v2 choosing the steps, 2 runs (4 to 5 atoms): 16 to 17 s each on 16 vCPUs (AMD EPYC).", "r²SCAN+rVV10 single point of a molecule in our DFT code, with a search for lower electronic states, 4 runs (4 to 5 atoms): 28 to 60 s each on 8 vCPUs (AMD EPYC).", "rev-vdW-DF2 single point of a molecule in our DFT code, with a search for lower electronic states, 2 runs (4 to 5 atoms): 21 to 23 s each on 8 vCPUs (AMD EPYC).", "RPBE single point of a molecule in our DFT code, with a search for lower electronic states, 2 runs (4 to 5 atoms): 10 to 12 s each on 8 vCPUs (AMD EPYC).", "HSE06-D3(BJ) single point of a molecule in our DFT code, with a search for lower electronic states (5 atoms): 12 s on one H100.", "ωB97M-V single point of a molecule in our DFT code, with a search for lower electronic states (5 atoms): 16 s on one H200.", "HSE06-D3(BJ) single point in our DFT code, with a search for lower electronic states (121 atoms): 18 s on one H200.", "HSE06-D3(BJ) single point of a molecule in our DFT code, with a search for lower electronic states (4 atoms): 27 s on 8 vCPUs (AMD EPYC).", "ωB97M-V single point of a molecule in our DFT code, with a search for lower electronic states (4 atoms): 55 s on 8 vCPUs (AMD EPYC)."]}